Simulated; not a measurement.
{"formula": "La3Co2Si3", "space_group": "P2_1/m", "property": "electric field gradients and quadrupole couplings", "method": {"name": "r²SCAN", "program": "dft", "known_error": "In our tests on 74 crystals, none a known magnet or with a U, 83 quadrupole couplings lay typically 10% from the measured ones, but small ones can be far off, and in four salts with nearly degenerate d orbitals Fe's Mössbauer splittings were mostly 1.6 to 3 times too large."}, "notes": ["The gradients are for atoms at rest. Vzz is the tensor's principal value of largest size. A coupling is the size of eQVzz/h, for the isotope's tabulated quadrupole moment Q (Stone, IAEA, INDC(NDS)-0833, 2021). A site's number counts its element's sites in the structure's order.", "The gradients are those of the magnetic state, whose order, uneven filling of the orbitals or slight distortion can give a site a gradient or an asymmetry that the structure's symmetry forbids. Where it makes a site's atoms differ, the largest is given. An NQR line leaves out the hyperfine field of that order, which would split it.", "The remaining notes are on the crystal's structure and ground state.", "r²SCAN puts the magnetic metals Cr, Fe and Co too low in energy beside many of their compounds, so one that has been made can seem unstable, most of all where that element is among its competing phases.", "r²SCAN can give a metal moments that are too large, or that the real one lacks, and can choose the wrong order."], "caution": "Some of these results are doubtful; see the notes after them.", "structure": {"cell": {"a": 4.129, "b": 14.243, "c": 6.072, "beta": 106.84}, "sites": [["La", "2e", 0.0988, 0.25, 0.2723], ["La", "4f", 0.4072, 0.1052, 0.8549], ["Co", "4f", 0.3328, 0.5963, 0.5383], ["Si", "2e", 0.7862, 0.25, 0.6522], ["Si", "4f", 0.1225, 0.04, 0.3389]], "relaxed_in": "r²SCAN", "starting_structure": "a guess, made by putting other elements into another crystal's structure, and relaxing or resizing it with learned potentials"}, "values": {"sites": {"La1": {"Vzz_1e21_V_per_m2": -7.06, "asymmetry": 0.64, "isotope": "139La", "quadrupole_coupling_size_MHz": 35.2, "highest_NQR_line_MHz": 7.22}, "La2": {"Vzz_1e21_V_per_m2": 10.0, "asymmetry": 0.33, "isotope": "139La", "quadrupole_coupling_size_MHz": 49.9, "highest_NQR_line_MHz": 10.6}, "Co": {"Vzz_1e21_V_per_m2": -2.22, "asymmetry": 0.63, "Vzz_axis": "at 79° to its shortest bond (to Si)", "isotope": "59Co", "quadrupole_coupling_size_MHz": 22.6, "highest_NQR_line_MHz": 4.64}, "Si1": {"Vzz_1e21_V_per_m2": 0.75, "asymmetry": 0.57}, "Si2": {"Vzz_1e21_V_per_m2": 3.54, "asymmetry": 0.35}}}, "ground_state": {"method": "r²SCAN", "program": "dft", "energy_above_hull_meV_per_atom": 106, "magnetic_order": "antiferromagnetic"}, "notes_on_the_results": {"notes": ["By Löwdin's projections, Co's d orbitals hold 7.89 electrons, and dxy + dx²−y² − (dxz + dyz)/2 − dz² is −0.05, with z along the axis of Vzz. These counts move charge from anions to cations, so they compare only between sites with like neighbours, and to about 0.03 electron. A positive imbalance makes Vzz more positive, but uneven p orbitals, which aren't counted, often outweigh it.", "At La1, La2, Si1 and Si2, a coarser mesh of k-points may change the gradient by up to a quarter, or by 0.04 × 10²¹ V/m² where it is small.", "The remaining notes are on the crystal's structure and ground state.", "The crystal's relaxation began in space group Cmcm with 16 atoms in the primitive cell, and didn't keep that symmetry.", "Against the structure on which the magnetic orders were first compared, the lowest one's relaxation strains the crystal by up to 2.7% and shifts atoms by up to 0.26 Å."]}, "run_times": {"this_property": ["r²SCAN single point with electric field gradients, 2 runs (32 atoms, spin-polarised): 2.9 min (168 k-points) and 2.9 min (80 k-points) on 16 vCPUs (AMD EPYC).", "r²SCAN single point (32 atoms, 144 k-points, spin-polarised): 5.9 min on 16 vCPUs (Intel Xeon).", "Together these used 3.1 vCPU-hours."]}}